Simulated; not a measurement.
{"formula": "VFe3", "space_group": "Fm-3m", "property": "relaxed structure and formation energy", "method": {"name": "r²SCAN", "program": "our DFT code", "known_error": "On magnetic metals in our tests, it missed measured formation enthalpies by 0.08 eV per atom and volumes by 2% on average. Its competing phases and elements may have used any of our builds. Put on one zero, their energies agreed within 0.13 meV per atom in nine of ten, but about one magnetic run in fifty ended in another state."}, "notes": ["A learned potential took the relaxation's first steps, and DFT finished it. No distortion of lower symmetry was looked for, except any that an order of spins or orbitals brings, so the crystal may be unstable against one.", "The hull is built from a list of measured and predicted phases of these elements, in the same method. Most of those were relaxed by a learned potential and then loosely by DFT, which in a few left the potential's cell as it was.", "In our tests the cohesive energies of 22 transition metals missed by 0.4 eV per atom on average, and a compound carries its elements' errors in proportion.", "The states at the Fermi level are averaged over about 0.1 eV.", "A label such as Fe1 counts that element's sites, in the structure's order.", "The formation energy is relative to bcc V and ferromagnetic bcc Fe.", "The relaxed crystal is itself among the listed phases, one from the Materials Project.", "r²SCAN puts the magnetic metals Cr, Fe and Co too low in energy beside many of their compounds, so one that has been made can seem unstable, most of all where that element is among its competing phases. In our tests, the formation energies of CoSb, Co₂P, Zr₂Co, HfCo₂, FeGe, FeSi and Cr₃Si lay about 0.1 to 0.2 eV per atom above measured ones, but those of Pt's alloys with Cr or Fe (CrPt₃, FePt, FePt₃ and Fe₃Pt) lay about as far below.", "r²SCAN can give a metal moments that are too large, or that the real one lacks, and can choose the wrong order."], "structure": {"cell": {"a": 5.783}, "sites": [["V", "4a", 0, 0, 0], ["Fe", "4b", 0.5, 0.5, 0.5], ["Fe", "8c", 0.25, 0.25, 0.25]], "relaxed_in": "r²SCAN", "before_relaxation": {"source": "a calculated one from the Open Quantum Materials Database", "space_group": "Fm-3m", "cell": {"a": 5.676}, "sites": [["V", "4a", 0, 0, 0], ["Fe", "4b", 0.5, 0.5, 0.5], ["Fe", "8c", 0.25, 0.25, 0.25]]}}, "values": {"formation_energy_eV_per_atom": -0.103, "energy_above_hull_meV_per_atom": 12, "cohesive_energy_eV_per_atom": 4.77, "band_gap_eV": 0.0, "states_at_fermi_level_per_eV_per_atom": 0.49, "unenhanced_sommerfeld_coefficient_mJ_per_K2_per_mol_of_atoms": 1.16, "density_g_per_cm3": 7.5, "volume_Å3_per_atom": 12.09, "magnetic_order": "ferrimagnetic", "kind_of_order_is_decided_in_this_method": true, "net_moment_μB_per_formula_unit": 5.45, "dimensions_of_bonding": 3, "is_polar": false, "nearest_neighbours_Å": {"Fe–Fe": 2.5, "V–Fe": 2.5}, "neighbours": {"V": "14 Fe (8 at 2.50 and 6 at 2.89 Å)", "Fe1": "8 Fe at 2.50 Å and 6 V at 2.89 Å", "Fe2": "4 V at 2.50 Å and 10 Fe (4 at 2.50 and 6 at 2.89 Å)"}, "lowest_mixture_of_other_formulas": [{"formula": "VFe2", "space_group": "I4/mmm", "share_of_atoms": 0.6, "formation_energy_eV_per_atom": -0.127, "structure_is_by_analogy": true}, {"formula": "VFe7", "space_group": "I4/mmm", "share_of_atoms": 0.4, "formation_energy_eV_per_atom": -0.08, "structure_is_from": "our own calculations"}], "energy_above_that_mixture_meV_per_atom": 5}, "repeats": [{"of": "relaxation and ground state", "report": ["VASP relaxed VFe₃ again in r²SCAN, from our DFT code's structure but with its own starting spins, with VASP's own PAW files and energies of the elements. Our DFT code's values are in brackets.", "It has space group Fm-3m, with a = 5.778 Å (5.783 Å).", "Formation energy: −0.104 eV per atom (−0.103).", "Volume: 12.05 Å³ per atom (12.09).", "Gap: 0.00 eV (0.00).", "Net moment: 5.45 μB per formula unit (5.45).", "Largest site moment: 2.67 μB (2.68).", "Magnetism: ferrimagnetic, with a net moment of 5.45 μB per formula unit (μ₀M = 1.316 T). Spins are opposed in all of the Fe2–V pairs at 2.50 Å and in all of the Fe1–V pairs at 2.89 Å. The moments within atomic spheres, whose radii are about 0.4 of each atom's shortest bond and so grow with it, are V −1.63, Fe1 2.67, Fe2 2.56 μB.", "This is the lowest state found from 12 collinear starts. On the structure relaxed from parallel spins, rougher runs with fewer k-points give the states these energies in meV per V or Fe atom, by the share of pairs that are opposed: this order (all of Fe2–V at 2.50 Å, none of Fe1–Fe2 at 2.50 Å and all of Fe1–V at 2.89 Å), 0; 1/4 of Fe1–Fe2 at 2.50 Å (0.1 μB on V), +198; half of Fe2–V at 2.50 Å, half of Fe1–Fe2 at 2.50 Å and 1/3 of Fe1–V at 2.89 Å (0.2 μB on V), +272. Some spins of a parallel start turned over by themselves, so there is no relaxed parallel state to compare with. The list leaves out further states, from +293 up."], "run_times": {"this_calculation": ["The learned potential PET-OMat, finite-difference Hessian to precondition DFT's relaxation, 4 runs: from 9 s (4 atoms) to 13 s (8 atoms) on 4 vCPUs, summing to 42 s."]}}], "notes_on_the_results": {"notes": ["The crystal lies 12 meV per atom above another structure of this formula, one from our own calculations in space group Immm. That structure has a formation energy of −0.115 eV per atom and 12.0 Å³ per atom, and is listed with 4 atoms in its primitive cell. On its own mesh of k-points, that structure's gap is zero in r²SCAN."]}, "run_times": {"relaxation_and_ground_state": ["The learned potential PET-OMat, first guess at the structure, which DFT may not use (4 atoms): 9 s on 4 vCPUs (Intel Xeon).", "Our DFT code, r²SCAN single point, 2 runs (4 atoms, spin-polarised): 5 s (6×6×6 k-mesh) and 11 s (1,024 k-points, light settings) on 4 vCPUs (AMD EPYC).", "Our DFT code, r²SCAN relaxation (4 atoms, 9×9×9 k-mesh, spin-polarised, 7 steps): 10 s on 4 vCPUs (AMD EPYC).", "Our DFT code, r²SCAN relaxation, 3 runs (spin-polarised): from 9 s (4 atoms, 16×16×16 k-mesh, 5 steps) to 16 s (8 atoms, 864 k-points, 5 steps) on 16 vCPUs (AMD EPYC), summing to 37 s.", "Our DFT code, r²SCAN single point, 11 runs (light settings): from 6 s (4 atoms, 1,024 k-points) to 18 s (8 atoms, 512 k-points, spin-polarised) on 4 vCPUs (AMD EPYC), summing to 2.0 min.", "Our DFT code, r²SCAN single point (8 atoms, 864 k-points, spin-polarised): 9 s on 16 vCPUs (AMD EPYC).", "Our DFT code, r²SCAN single point with band energies (4 atoms, 16×16×16 k-mesh, bands at 145 k-points, spin-polarised): 11 s on 4 vCPUs (AMD EPYC).", "Together these used 24 vCPU-minutes."]}}